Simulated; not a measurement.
{"formula": "Co6AlGe", "space_group": "P4/mmm", "property": "shifts of the vibrations at Γ with pressure", "method": {"name": "harmonic modes at Γ, from force constants by displacements in r²SCAN, in cells with 2% less and more volume, with the shape and atoms relaxed, in the same magnetic order", "program": "The DFT code, with our own scripts for the modes and their slopes", "known_error": "In our only test on a metal, Sb, the slope was nearly twice the measured one, while in 14 insulators without moments, half of 62 measured slopes, all under 10 cm⁻¹ per GPa, were met within 0.4."}, "notes": ["A Grüneisen parameter is −d ln ν/d ln V, and a slope is that times the frequency over the bulk modulus, both at zero pressure and 0 K.", "In our tests, two codes' Grüneisen parameters differed by up to 0.15 for lines above 170 cm⁻¹, and mostly by up to 0.4 for those from 90 to 150, and none under 90 was compared. For a line near 90 cm⁻¹ that pressure softens fast, they were −5.9 and −4.4.", "In our tests on 20 non-magnetic metals in r²SCAN, 1.5 times the k-points along each axis changed the highest line's Grüneisen parameter by 3% or less in 18, and by 10 and 14% in the other two.", "The k-points can move a metal's low modes far: in our tests a denser mesh raised one by half in one metal, and made a large imaginary one real in another.", "The remaining notes are on the crystal's structure and ground state.", "r²SCAN puts the magnetic metals Cr, Fe and Co too low in energy beside many of their compounds, so one that has been made can seem unstable, most of all where that element is among its competing phases.", "r²SCAN can give a metal moments that are too large, or that the real one lacks, and can choose the wrong order."], "caution": "Some of these results are doubtful; see the notes after them.", "structure": {"cell": {"a": 3.998, "c": 5.657}, "sites": [["Co", "1a", 0, 0, 0], ["Co", "1d", 0.5, 0.5, 0.5], ["Co", "4i", 0, 0.5, 0.247], ["Al", "1b", 0, 0, 0.5], ["Ge", "1c", 0.5, 0.5, 0]], "relaxed_in": "r²SCAN", "starting_structure": "a calculated one from the Open Quantum Materials Database"}, "values": {"highest_mode_slope_cm-1_per_GPa": 3.1, "highest_mode_gruneisen_parameter": 1.66, "least_gruneisen_parameter_of_modes_from_50_cm-1": 1.0, "modes": [{"frequency_cm-1": 130, "symmetry": "Eu", "allowed_in": "infrared", "gruneisen_parameter": 1.0, "slope_cm-1_per_GPa": 0.7, "kinetic_energy_and_motion": "Co 69%, Ge 26%; stretches Co–Ge"}, {"frequency_cm-1": 175, "symmetry": "A2u", "allowed_in": "infrared", "gruneisen_parameter": 1.5, "slope_cm-1_per_GPa": 1.4, "kinetic_energy_and_motion": "Co 59%, Ge 34%"}, {"frequency_cm-1": 198, "symmetry": "Eg", "allowed_in": "Raman", "gruneisen_parameter": 1.95, "slope_cm-1_per_GPa": 2.0, "kinetic_energy_and_motion": "Co 100%"}, {"frequency_cm-1": 203, "symmetry": "B2u", "allowed_in": "neither Raman nor infrared", "gruneisen_parameter": 1.54, "slope_cm-1_per_GPa": 1.6, "kinetic_energy_and_motion": "Co 100%"}, {"frequency_cm-1": 205, "symmetry": "Eu", "allowed_in": "infrared", "gruneisen_parameter": 1.92, "slope_cm-1_per_GPa": 2.0, "kinetic_energy_and_motion": "Co 70%, Ge 27%"}, {"frequency_cm-1": 216, "symmetry": "A2u", "allowed_in": "infrared", "gruneisen_parameter": 2.01, "slope_cm-1_per_GPa": 2.3, "kinetic_energy_and_motion": "Co 63%, Ge 36%; stretches Co–Ge"}, {"frequency_cm-1": 229, "symmetry": "Eu", "allowed_in": "infrared", "gruneisen_parameter": 2.44, "slope_cm-1_per_GPa": 2.9, "kinetic_energy_and_motion": "Co 88%"}, {"frequency_cm-1": 242, "symmetry": "Eg", "allowed_in": "Raman", "gruneisen_parameter": 2.0, "slope_cm-1_per_GPa": 2.5, "kinetic_energy_and_motion": "Co 100%"}, {"frequency_cm-1": 242, "symmetry": "B1g", "allowed_in": "Raman", "gruneisen_parameter": 2.04, "slope_cm-1_per_GPa": 2.6, "kinetic_energy_and_motion": "Co 100%"}, {"frequency_cm-1": 251, "symmetry": "A1g", "allowed_in": "Raman", "gruneisen_parameter": 2.06, "slope_cm-1_per_GPa": 2.7, "kinetic_energy_and_motion": "Co 100%"}, {"frequency_cm-1": 270, "symmetry": "A2u", "allowed_in": "infrared", "gruneisen_parameter": 1.7, "slope_cm-1_per_GPa": 2.4, "kinetic_energy_and_motion": "Co 86%"}, {"frequency_cm-1": 281, "symmetry": "Eu", "allowed_in": "infrared", "gruneisen_parameter": 2.16, "slope_cm-1_per_GPa": 3.2, "kinetic_energy_and_motion": "Co 70%, Ge 26%; stretches Co–Ge"}, {"frequency_cm-1": 357, "symmetry": "A2u", "allowed_in": "infrared", "gruneisen_parameter": 1.57, "slope_cm-1_per_GPa": 2.9, "kinetic_energy_and_motion": "Al 86%"}, {"frequency_cm-1": 361, "symmetry": "Eu", "allowed_in": "infrared", "gruneisen_parameter": 1.66, "slope_cm-1_per_GPa": 3.1, "kinetic_energy_and_motion": "Al 75%, Co 25%"}], "bulk_modulus_GPa": 191, "percent_change_of_axes_for_1_percent_of_volume": {"a": 0.33, "c": 0.35}}, "ground_state": {"method": "r²SCAN", "program": "dft", "energy_above_hull_meV_per_atom": 27, "magnetic_order": "ferromagnetic"}, "notes_on_the_results": {"notes": ["If it's really a metal, free electrons largely hide the infrared lines.", "Its harmonic spectrum, by frozen waves, leaves it unsettled whether any mode is imaginary. The lowest came out at 47i cm⁻¹ at A."]}, "run_times": {"this_property": ["r²SCAN relaxation in a fixed cell, 7 runs (8 atoms, 972 k-points, spin-polarised): from 11 s (1 step) to 23 s (3 steps) on 16 vCPUs (AMD EPYC), summing to 1.9 min.", "r²SCAN finite-difference Γ-point phonons with their ground state, 3 runs (8 atoms, 972 k-points, spin-polarised): 3.7 to 4.1 min each on 16 vCPUs (AMD EPYC), summing to 12 min.", "Together these used 3.6 vCPU-hours."]}}